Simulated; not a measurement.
{"formula": "Y4N2Te2S", "space_group": "C2/m", "property": "dielectric response", "method": {"name": "r²SCAN perturbation theory, at 0 K", "program": "dft", "known_error": "In our tests against measurements, in r²SCAN, electronic permittivities of main-group and closed-shell compounds were typically 4% too high (65 crystals), and static ones under 20 were 4% off (85, mostly measured at room temperature)."}, "notes": ["In our tests on crystals that have gaps under 1.5 eV and no Pb or Bi, the electronic permittivity was up to 40% off.", "The indices and the reflectance, at normal incidence, hold well below the gap and above the vibrations, and the polarisability is by Clausius and Mossotti's relation. A single permittivity is a mean over directions, and the single index and the reflectance follow from the mean electronic permittivity. The principal indices are listed lowest first, and the birefringence is their spread.", "Tensors have x along a and y in the plane of a and b, and a Born tensor is that of the atom at its site's listed position, with a row for each direction of the field. An element's sites are numbered in the structure's order.", "The listed frequencies are harmonic, at Γ and transverse, with each degenerate set given once. Stability away from Γ wasn't calculated.", "The values leave out spin–orbit coupling."], "caution": "Some of these results are doubtful; see the notes after them.", "values": {"static_permittivity": 15.9, "electronic_permittivity": 7.03, "ionic_permittivity": 8.85, "refractive_index": 2.65, "principal_refractive_indices": [2.549, 2.666, 2.738], "birefringence": 0.189, "reflectance_below_the_gap": 0.205, "electronic_polarisability_Å3_per_formula_unit": 34.8, "static_permittivity_tensor": [[14.8, 0, 0.6], [0, 18.4, 0], [0.6, 0, 14.4]], "electronic_permittivity_tensor": [[7.08, 0, -0.13], [0, 7.49, 0], [-0.13, 0, 6.52]], "born_charges_e": [{"site": "Y1", "mean": 3.83, "tensor": [[3.04, 0, -0.46], [0, 4.23, 0], [-0.5, 0, 4.21]]}, {"site": "Y2", "mean": 3.66, "tensor": [[4.34, 0, 0.51], [0, 3.58, 0], [0.55, 0, 3.07]]}, {"site": "N", "mean": -3.81, "tensor": [[-3.36, 0, -0.79], [0, -3.62, 0], [-0.62, 0, -4.44]]}, {"site": "Te", "mean": -2.32, "tensor": [[-2.64, 0, 0.36], [0, -2.75, 0], [0.34, 0, -1.58]]}, {"site": "S", "mean": -2.72, "tensor": [[-2.76, 0, 0.75], [0, -2.87, 0], [0.45, 0, -2.51]]}], "infrared_active_frequencies_cm-1": [70, 109, 133, 135, 161, 203, 216, 224, 248, 337, 464, 569], "permittivity_that_each_adds": [1.31, 0.78, 0.3, 0.52, 0.96, 0.32, 0.22, 0.98, 0.76, 1.35, 0.56, 0.79], "other_optical_frequencies_cm-1": [78, 79, 88, 139, 140, 156, 160, 211, 247, 384, 401, 645], "highest_polar_longitudinal_frequency_cm-1": 671}, "structure": {"cell": {"a": 13.88, "b": 4.023, "c": 10.491, "beta": 131.75}, "sites": [["Y", "4i", 0.2406, 0, 0.3623], ["Y", "4i", 0.4493, 0, 0.1405], ["N", "4i", 0.3482, 0, 0.6412], ["Te", "4i", 0.1548, 0, 0.7596], ["S", "2a", 0, 0, 0]], "relaxed_in": "r²SCAN", "starting_structure": "a calculated one, made by putting other elements into a structure from the Materials Project or the Crystallography Open Database and relaxing it with the learned potential PET-OMat"}, "ground_state": {"method": "r²SCAN", "program": "dft", "energy_above_hull_meV_per_atom": 2, "magnetic_order": "none"}, "notes_on_the_results": {"notes": ["The k-mesh may be coarse for the vibrations. It wasn't refined further, since a small error in their forces would change the static permittivity by under 4%.", "The least direct gap is only 1.36 eV in r²SCAN, whose gaps are usually too narrow, so the electronic permittivity and the figures that grow with it may be too large. In our tests r²SCAN's ε∞ was 7% above measurement in GaAs, but 29% in Cu₂O, whose band edge has d states.", "Of the 8.85 that the ions add to the mean permittivity, 1.35 comes from the vibration at 337 cm⁻¹ (kinetic energy 92% N), 1.31 from that at 70 cm⁻¹ (59% Te and 37% Y) and 0.98 from that at 224 cm⁻¹ (89% S and 10% Y). The polar vibrations' mean frequency, weighted by what each adds and taken over inverse squares, is 136 cm⁻¹.", "The lowest optical vibration's kinetic energy is 59% Te and 37% Y, and the highest one's 96% N.", "The structure's symmetry forbids piezoelectricity.", "The remaining notes are on the crystal's structure and ground state.", "Without spin–orbit coupling, a narrow gap in r²SCAN of a compound of Sb, Te, Hg or Tl can be too wide as well as too narrow."]}, "run_times": {"this_property": ["r²SCAN DFPT Γ-point phonons, permittivity and Born charges with their ground state (9 atoms, 120 k-points, further k-points of its own for the field's response): 74 s on 16 vCPUs (AMD EPYC)."]}}